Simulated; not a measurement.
{"formula": "W3O6(P2O7)", "space_group": "P2_1/m", "property": "Bader charges", "method": {"name": "r²SCAN+U (U = 3 eV on W), with Bader's analysis of the density", "program": "our DFT code", "known_error": "In our tests on over 100 crystals, our DFT code's and VASP's mean charges of an element differed by 0.01 e in the median, and by about 0.3 e at most, in perchlorates, where our DFT code's match a calculation with all the electrons."}, "notes": ["Sites are numbered by element in the order of the structure's list, and are given only where an element's atoms differ by 0.05 e or more.", "A range is over the atoms of one site, which the magnetic order or its distortion makes unlike.", "A Bader charge is not an oxidation state: in a salt it's usually smaller, and in an alloy it also counts how the atoms share the space.", "Our own script averages the atoms' charges, and gives any maximum of the density on a bond between two like atoms of a non-metal or metalloid to those atoms.", "Electrons between the atoms, as in an electride, count as an atom's unless the density has a maximum there.", "The values leave out spin–orbit coupling.", "The remaining notes are on the crystal's structure and ground state.", "r²SCAN+U can choose the wrong magnetic order, or give one to a crystal that really has none.", "With a U, an order of the d orbitals can distort a crystal far more than it really does."], "caution": "The crystal's structure or ground state is in some doubt; see the notes after the results.", "values": {"mean_charges_e": {"W": 3.08, "P": 3.92, "O": -1.32}, "charges_of_unlike_sites_e": {"W1": 3.04, "W2": {"from": 3.07, "to": 3.12}, "W3": 3.2, "W4": 2.77, "W5": 3.15, "W6": 3.24, "O1": -1.49, "O2": -1.6, "O3": -1.09, "O4": -1.11, "O5": -1.49, "O6": -1.52, "O7": -1.6, "O8": -1.09, "O9": -1.07, "O10": -1.49, "O11": -1.09, "O12": -1.49, "O13": -1.09, "O14": -1.49, "O15": -1.49, "O16": -1.08, "O17": -1.49, "O18": -1.1}, "mean_basin_volumes_Å3": {"W": 9.4, "P": 2.8, "O": 15.6}}, "structure": {"cell": {"a": 12.047, "b": 5.342, "c": 15.583, "beta": 90.1}, "sites": [["W", "2e", 0.0843, 0.25, 0.3661], ["W", "2e", 0.131, 0.25, 0.6041], ["W", "2e", 0.2013, 0.25, 0.8389], ["W", "2e", 0.585, 0.25, 0.1405], ["W", "2e", 0.6279, 0.25, 0.9009], ["W", "2e", 0.7023, 0.25, 0.6617], ["P", "2e", 0.2024, 0.25, 0.0635], ["P", "2e", 0.4815, 0.25, 0.3521], ["P", "2e", 0.7014, 0.25, 0.4378], ["P", "2e", 0.9836, 0.25, 0.1532], ["O", "2e", 0.0423, 0.25, 0.2391], ["O", "2e", 0.0727, 0.25, 0.0783], ["O", "2e", 0.1264, 0.25, 0.4821], ["O", "2e", 0.1574, 0.25, 0.7264], ["O", "2e", 0.2164, 0.25, 0.9675], ["O", "2e", 0.5431, 0.25, 0.2688], ["O", "2e", 0.5706, 0.25, 0.4283], ["O", "2e", 0.6265, 0.25, 0.0164], ["O", "2e", 0.6613, 0.25, 0.7709], ["O", "2e", 0.7235, 0.25, 0.5328], ["O", "4f", 0.0255, 0.0008, 0.6132], ["O", "4f", 0.082, 0.5132, 0.8622], ["O", "4f", 0.1938, 0.5017, 0.3345], ["O", "4f", 0.2475, 0.0126, 0.1038], ["O", "4f", 0.2548, 0.5129, 0.6038], ["O", "4f", 0.3032, 0.0039, 0.8336], ["O", "4f", 0.4145, 0.0134, 0.3673], ["O", "4f", 0.4733, 0.5037, 0.1159]], "relaxed_in": "r²SCAN+U (U = 3 eV on W)", "starting_structure": "a measured one from the Crystallography Open Database"}, "ground_state": {"method": "r²SCAN+U", "program": "our DFT code", "energy_above_hull_meV_per_atom": 11, "magnetic_order": "ferrimagnetic", "kind_of_order_is_decided_in_this_method": false}, "notes_on_the_results": {"notes": ["The basins leave out 6% of the cell, where the density is under 0.001 electrons per bohr³.", "The remaining notes are on the crystal's structure and ground state.", "The crystal's relaxation began in space group Pnma with 72 atoms in the primitive cell, and didn't keep that symmetry.", "The magnetic order is undecided, since the lowest states are too close to rank with confidence.", "Against the structure on which the magnetic orders were first compared, the lowest one's relaxation shifts atoms by up to 0.14 Å.", "The ground state's Fermi level lies about 1.5 eV above a gap of about 1.0 eV, with 8 electrons between them for every 72 atoms.", "The crystal comes out as a metal with its U, which suits insulators: a U favours moments, and an order of charges or orbitals that would open a gap can be missed.", "The ground state leaves out spin–orbit coupling, which is strong on W, and can change or remove the moments, and with them the order and any gap."]}, "run_times": {"this_property": ["Our DFT code, r²SCAN+U single point with Bader charges (72 atoms, 96 k-points, spin-polarised): 29 min on 16 vCPUs (AMD EPYC)."]}}